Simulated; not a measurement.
{"formula": "Fr4RhO5", "space_group": "I4", "property": "refractive index and optical absorption", "method": {"name": "r²SCAN by independent particles, moved to HSE06's gap, without excitons, local fields, phonons or spin–orbit coupling", "program": "dft", "known_error": "We have no test on magnets, and in our tests on 54 other crystals with direct gaps over 1.2 eV, it missed the refractive index measured below the gap by 3% on average."}, "notes": ["In a magnet one shift for all transitions is crude, and those within an ion's own shell, which colour many such crystals, are missing.", "Spin–orbit coupling, which is left out, may change the gap and this spectrum.", "The onsets share the error of HSE06's gap. In our one test on a magnet of a 4d or 5d metal HSE06's gap was about 2 eV wider than the measured one, and in 44 magnetic insulators of 3d metals it missed by 0.7 eV on average.", "The remaining notes are on the crystal's structure and ground state.", "Nearly all the compounds of Fr from which the hull is built are copies of like elements' compounds, so a missing competing phase is likelier than usual.", "The magnetic orders were compared without spin–orbit coupling, which is strong on Rh, and can change which is lowest.", "r²SCAN can choose the wrong magnetic order, or give one to a crystal that really has none."], "caution": "The crystal's structure or ground state is in some doubt; see the notes after the results.", "values": {"refractive_index_at_long_wavelengths": 2.16, "electronic_permittivity": 4.65, "refractive_index_at_589_nm": 2.77, "refractive_index_at_589_nm_by_polarisation": {"across c": 3.01, "along c": 2.2}, "birefringence_at_long_wavelengths": 0.276, "birefringence_at_589_nm": 0.807, "abbe_number": null, "onset_of_direct_absorption_at_1_per_μm_eV": 2.11, "onset_above_band_gap_eV": 0.02, "onset_of_direct_absorption_at_10_per_μm_eV": 2.18, "direct_absorption_at_589_nm_per_μm": 0, "efficiency_of_an_ideal_solar_cell_0.5_μm_thick_by_direct_absorption_percent": 19.4}, "structure": {"cell": {"a": 9.033, "c": 6.003}, "sites": [["Fr", "8c", 0.1073, 0.2989, 0], ["Rh", "2a", 0, 0, 0.4512], ["O", "2a", 0, 0, 0.1456], ["O", "8c", 0.068, 0.198, 0.5014]], "relaxed_in": "r²SCAN", "starting_structure": "a guess, made by putting other elements into another crystal's structure, with its cell estimated from like compounds, by learned potentials and a fit to DFT's volumes"}, "ground_state": {"method": "r²SCAN", "program": "dft", "energy_above_hull_meV_per_atom": 14, "magnetic_order": "antiferromagnetic"}, "notes_on_the_results": {"notes": ["Every transition is moved up by 0.95 eV, which makes the least direct gap 2.11 eV, as in HSE06. The band gap in HSE06 is 2.09 eV, and without phonons nothing is absorbed between the two.", "The transition across r²SCAN's least direct gap is forbidden or nearly so: its Kane energy 2|p|²/m is under 0.01 eV. The first transition at that point whose mean Kane energy is 1 eV or more lies 1.96 eV higher. But absorption is strong just above that gap, so the transition across the least direct gap doesn't describe the edge.", "The polarisations' onsets lie close together: their spread, from where one reaches 1 per μm to where all do, is 0.02 eV.", "Up to 9 eV, the mean ε₂, smoothed by 0.1 eV, has 7 peaks, of which the lowest in energy and the most prominent are 1.9 at 2.3 eV, 6.8 at 2.8 eV, 4.1 at 4.2 eV and 4.7 at 7.1 eV.", "The mean index rises by 0.3443 from 656 to 486 nm, for an Abbe number of 5.2, which doesn't count, since the crystal absorbs at or near those wavelengths.", "Sunlight (AM1.5G) offers 12.8 mA/cm² above the band gap of 2.09 eV, of which a film 500 nm thick on a mirror, with no reflection at its front, absorbs 11.8. With only the radiative loss of a perfect absorber with that gap, a film's efficiency would be 19.4%.", "The remaining notes are on the crystal's structure and ground state.", "Without a U, the gap in r²SCAN of a compound with moments on an open d shell can be several times too narrow."]}, "run_times": {"this_property": ["HSE06 single point with band energies (20 atoms, 8 k-points, bands at 5 k-points, spin-polarised): 78 s on 32 vCPUs (Intel Xeon).", "r²SCAN single point with independent-particle optics, 2 runs (20 atoms, 80 k-points, spin-polarised): 84 s (1 k-point for the optics, 40 empty bands) and 36 min (100 empty bands, k·p interpolation between the k-points) on 16 vCPUs (Intel Xeon).", "Together these used 11 vCPU-hours."]}}